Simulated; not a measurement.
{"property": "XPS core-level shifts at a defect", "host": "monoclinic ZrO₂", "formula": "ZrO2", "space_group": "P2_1/c", "defect": "Hf on a site of Zr next to La on a site of Zr", "symbol": "Hf_Zr–La_Zr(-1)", "charge": -1, "series": ["Core-level shifts of Hf in monoclinic ZrO₂", "Core-level shifts of the host's atoms around a guest on a site of Zr next to La on a site of Zr in monoclinic ZrO₂"], "method": "Every value is calculated by DFT, and not measured, in the plane-wave PAW program VASP 6.6.1. The cell has 144 sites, on a lattice from r²SCAN in our DFT code, with one mean-value k-point, a cutoff of 410 eV and the PAW files Hf_sv_GW, La, O and Zr_sv. The start is the lowest state of this charge in an earlier search of many sites, shapes and spins, in r²SCAN and HSE06. Its relaxation is in the meta-GGA r²SCAN, as a closed shell. That state's bonds, charges and core levels are used to choose at most three atoms, within 5.5 Å of the defect. On that structure, r²SCAN, the screened hybrid HSE06 and the GGA PBEsol give each one's binding energy as the difference of two total energies (ΔSCF), without and with a whole core hole. Its electron leaves the cell, the valence electrons relax, and the atoms and the other core electrons are held. The hole has no spin, and there is no spin–orbit coupling. Such an energy holds a constant of the PAW file, so only its shift is given, from a reference in the same supercell. Our own code aligns each cell with the perfect one by its far atoms' core levels, and takes out the potential of a charged defect's images, as Kumagai and Oba's point charges (Phys. Rev. B 89, 195205) in the crystal's calculated static permittivity. Bader charges are from critic2, with the smooth valence density summed in the whole density's basins, so they can differ from all-electron ones. The warm-ups start from neutral atoms' density, which in a charged cell draws a harmless warning from VASP's mixer (BRMIX).", "definitions": "A positive shift is to a higher binding energy. It's that between two peaks of one sample, with one Fermi level, in the limit of few defects. A defect that moves the Fermi level also moves all the peaks together, which isn't counted. A charged defect's own potential is counted, with no screening by free carriers or by a nearby defect of the other sign. The initial-state part is from the Kohn–Sham core level in the ground state, and the screening part is the rest, which is negative where the electrons screen the hole better than at the reference. The final state is the one that an SCF with a closed shell reached, and there are no satellites, widths or intensities. Few atoms lie beside a dilute defect, so a shift doesn't show that its peak could be seen. A small v is a vacancy.", "lab_check": "This method missed its lab check, whose mark was a mean miss of 25%. On 36 shifts of a host's atom with one or two known bonds changed, r²SCAN's mean miss was 0.63 eV, or 56% of the measured shifts' mean size (59% in HSE06 and 52% in PBEsol). Of the 34 that were measured at 0.3 eV or more, it gave 33 the right sign and 1 almost no shift, but it gave the smaller shift of Si–H in silicon the wrong sign. All are lines of O, C, Si, Ge or As, so no metal's line was checked, and none was measured at a lone defect in a bulk crystal. They are of the same bond at a surface, at an interface or in a film, where its strain, screening and charge differ. Our shift was too large in 13 of the 14 where our defect was charged (mostly O–H), and too small in 15 of the 22 where it was neutral. On 6 shifts between two forms of a guest, mostly in heavily doped or implanted samples, r²SCAN's mean miss was 2.55 eV (89%), with every sign right. Most of that miss is from two shifts in SiO₂ between forms of opposite charge, which it made about 2.5 times too large.", "known_error": "In our tests in r²SCAN, a cell about twice as large moved 35 shifts at 16 charged defects by a mean 0.02 eV (1.5% of their mean size) and at most 0.08, and 12 shifts at 6 neutral ones by a mean 0.04 eV (6%) and at most 0.15, at a deep defect in silicon. A cutoff of 600 eV with harder PAW files for the light elements moved 20 shifts by a mean 0.01 eV (0.7%). Like atoms' core levels in the perfect cells differ by up to 0.04 eV, and mostly by under 0.01, so a shift of under 0.1 eV means little. Searching 61 defects again, with three times the random moves, found a lower state at 7 of their 183 stable charges (4%).", "notes": ["La's own line isn't given, as charge that falls into its 4f shell splits that line.", "In our tests on a few gas molecules, this PAW file for Hf, with its frozen core, made Hf 4f shifts from the HfO₂ molecule's line about 0.3 eV (19%) larger than all-electron ΔSCF's in PySCF."], "lines": [{"line": "Hf 4f", "atom": "Hf1", "which": "the defect's own Hf", "neighbours_in_r²SCAN": "7 O at 2.06 to 2.21 Å", "Bader_charge_in_r²SCAN_e": 2.65, "against": "the line of Hf_Zr(0) in the same crystal", "shift_eV": {"r²SCAN": -0.18, "HSE06": -0.18, "PBEsol": -0.18}, "agreement_between_methods": "The three methods agree on the sign. They span 0.00 eV, or 0% of their mean size.", "parts_in_r²SCAN_eV": {"initial_state": -0.18, "screening": 0.0}, "alignment_and_images_included_in_r²SCAN_eV": -0.09, "reference_sites_in_r²SCAN": [{"neighbours": "7 O at 2.04 to 2.25 Å", "Bader_charge_e": 2.65}]}, {"line": "O 1s", "atom": "O5", "which": "the O whose bonds the defect changes most, or one of several such, which is on or near a site of its own, 2.1 Å from the nearest part of the defect", "neighbours_in_r²SCAN": "2 Zr at 2.13 to 2.20 Å, 1 Hf at 2.14 Å and 1 La at 2.33 Å", "Bader_charge_in_r²SCAN_e": -1.35, "against": "the line of O on the same kind of site in the perfect crystal", "shift_eV": {"r²SCAN": -0.25, "HSE06": -0.27, "PBEsol": -0.23}, "shift_from_the_mean_line_of_all_its_sites_eV": {"r²SCAN": -0.03, "HSE06": -0.02, "PBEsol": -0.01}, "agreement_between_methods": "The three methods agree on the sign. They span 0.04 eV, or 16% of their mean size.", "parts_in_r²SCAN_eV": {"initial_state": -0.34, "screening": 0.09}, "alignment_and_images_included_in_r²SCAN_eV": -0.1, "reference_sites_in_r²SCAN": [{"is_this_atom's": true, "share": 0.5, "neighbours": "4 Zr at 2.15 to 2.27 Å", "Bader_charge_e": -1.36, "shift_from_the_mean_eV": 0.22}, {"share": 0.5, "neighbours": "3 Zr at 2.05 to 2.16 Å", "Bader_charge_e": -1.3, "shift_from_the_mean_eV": -0.22}]}, {"line": "O 1s", "atom": "O11", "which": "of the O at and around the defect, the one with the largest initial-state shift, which is on or near a site of its own, 2.3 Å from the nearest part of the defect", "neighbours_in_r²SCAN": "2 Zr at 1.98 to 2.09 Å and 1 La at 2.26 Å", "Bader_charge_in_r²SCAN_e": -1.29, "against": "the line of O on the same kind of site in the perfect crystal", "shift_eV": {"r²SCAN": -0.48, "HSE06": -0.51, "PBEsol": -0.45}, "shift_from_the_mean_line_of_all_its_sites_eV": {"r²SCAN": -0.7, "HSE06": -0.76, "PBEsol": -0.68}, "agreement_between_methods": "The three methods agree on the sign. They span 0.06 eV, or 12% of their mean size.", "parts_in_r²SCAN_eV": {"initial_state": -0.51, "screening": 0.03}, "alignment_and_images_included_in_r²SCAN_eV": -0.09, "reference_sites_in_r²SCAN": [{"share": 0.5, "neighbours": "4 Zr at 2.15 to 2.27 Å", "Bader_charge_e": -1.36, "shift_from_the_mean_eV": 0.22}, {"is_this_atom's": true, "share": 0.5, "neighbours": "3 Zr at 2.05 to 2.16 Å", "Bader_charge_e": -1.3, "shift_from_the_mean_eV": -0.22}]}], "structure_in_r²SCAN": {"shape": "One Hf lies on a 7-fold site of Zr, with 7 O at 2.06 to 2.21 Å. One La lies on a 7-fold site of Zr, with 7 O at 2.25 to 2.44 Å. Those two atoms are 3.96 Å apart.", "largest_force_eV_per_Å": 0.03, "triplet_above_the_closed_shell_at_this_structure_and_k_point_eV": 4.25, "nearest_and_most_shifted_atoms": {"columns": "atom, x, y and z (Å from the defect's middle), Bader charge (e), and initial-state shift (eV; Hf 4f, O 1s and Zr 3d) from its own site in the perfect crystal, or for one of the defect's own atoms from its reference", "rows": ["Hf1 -0.185 -1.488 1.295 +2.65 -0.18", "La2 0.185 1.488 -1.295 +2.13 –", "O3 -1.413 -2.974 2.009 -1.31 -0.18", "O4 -1.879 -0.345 0.965 -1.31 -0.13", "O5 1.016 -0.077 0.216 -1.35 -0.34", "O6 -0.958 -2.138 -0.604 -1.31 -0.15", "O7 0.436 0.006 2.724 -1.36 -0.19", "O8 1.366 -2.646 0.311 -1.36 -0.20", "O9 0.919 -2.513 2.919 -1.36 -0.13", "O10 -1.730 0.402 -1.740 -1.30 -0.39", "O11 -0.998 3.276 -0.565 -1.29 -0.51", "O12 -0.610 2.270 -3.420 -1.29 -0.40", "O13 1.905 2.768 -2.431 -1.35 -0.41", "O14 1.452 -0.115 -2.618 -1.34 -0.25", "O15 1.440 2.694 0.421 -1.35 -0.39", "Zr16 -2.736 -1.085 -0.914 +2.65 -0.26", "Zr17 -2.716 4.212 -0.895 +2.64 -0.29", "O18 -3.986 0.001 -2.594 -1.35 -0.38"]}, "references": {"Hf_Zr(0)": "One Hf lies on a 7-fold site of Zr, with 7 O at 2.04 to 2.25 Å."}, "primitive_cell_Å": ["5.1534 0.0000 -0.0098", "0.0000 5.2249 0.0000", "-0.8617 0.0000 5.2606"], "supercell_matrix": [[-1, -2, -1], [1, -2, 1], [-2, 1, 1]], "nearest_image_Å": 12.5}, "run_times": ["r²SCAN relaxation in VASP, with core levels and a triplet's single point, 2 runs (144 atoms): 529 to 1,321 s each on 16 vCPUs (AMD EPYC, Intel Xeon).", "r²SCAN relaxation of the perfect cell in VASP, with core levels and Bader charges (144 atoms): 405 s on 16 vCPUs (AMD EPYC).", "r²SCAN single point in VASP, and its Bader charges in critic2, 3 runs (144 atoms): 200 to 312 s each on 16 vCPUs (AMD EPYC, Intel Xeon).", "r²SCAN single points without a core hole and with each, in VASP, from a semilocal warm-up, 3 runs (144 atoms): 525 to 1,103 s each on 16 vCPUs (AMD EPYC, Intel Xeon).", "HSE06 single point without a core hole, in VASP, from a semilocal warm-up, 3 runs (144 atoms): 902 to 1,439 s each on 16 vCPUs (AMD EPYC, Intel Xeon).", "HSE06 single point with a core hole, in VASP, from a semilocal warm-up, 6 runs (144 atoms): 986 to 1,900 s each on 16 vCPUs (AMD EPYC, Intel Xeon).", "PBEsol single points without a core hole and with each, in VASP, from a semilocal warm-up, 3 runs (144 atoms): 236 to 540 s each on 16 vCPUs (AMD EPYC, Intel Xeon).", "PBEsol single point without a core hole, in VASP, from a semilocal warm-up (144 atoms): 140 s on 16 vCPUs (AMD EPYC)."]}